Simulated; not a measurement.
{"formula": "CaNiRuO6", "space_group": "C2", "property": "band gap", "method": {"name": "HSE06, without phonons or spin–orbit coupling", "program": "dft", "known_error": "In our one test on a magnet of a 4d or 5d metal HSE06's gap was about 2 eV wider than the measured one, and in 44 magnetic insulators of 3d metals it missed by 0.7 eV on average."}, "notes": ["The least direct gap is taken within one spin.", "If this gap lies between the filled and the empty d levels of Ni, HSE06 may overstate it, since in pyrite it sets such levels over 1 eV farther apart than GW does (Zhang and Jiang, 2021, Front. Chem. 9, 747972).", "HSE06's band edges were sought on its k-mesh, at points where the ground state's bands lie at or near their edges, and where its own levels pointed to a narrower gap. So a place that symmetry doesn't fix is usually taken from those bands, and is only rough.", "An atomic sphere holds only a third to three quarters of a 4d or 5d ion's spin.", "Coordinates of k are in the reciprocal axes of the conventional cell.", "The remaining notes are on the crystal's structure and ground state.", "r²SCAN+U can choose the wrong magnetic order, or give one to a crystal that really has none."], "caution": "Some of these results are doubtful; see the notes after them.", "structure": {"cell": {"a": 4.921, "b": 8.664, "c": 5.03, "beta": 90.94}, "sites": [["Ca", "2a", 0, 0, 0], ["Ni", "2b", 0, 0.3357, 0.5], ["Ru", "2b", 0, 0.6649, 0.5], ["O", "4c", 0.1276, 0.4977, 0.2947], ["O", "4c", 0.1879, 0.8183, 0.2918], ["O", "4c", 0.1835, 0.1946, 0.2924]], "relaxed_in": "r²SCAN+U (U = 2.4 eV on Ni)", "starting_structure": "a calculated one from the Alexandria database"}, "values": {"band_gap_eV": 1.24, "gap_type": "indirect", "valence_top_at": "near k = (0.38, 0.02, −0.18)", "conduction_bottom_at": "zone-boundary point k = (0, 0, 0.5)", "least_direct_gap_eV": 1.29, "least_direct_gap_at": "near k = (0.38, 0.02, −0.18)", "sizes_of_the_largest_moments_within_atomic_spheres_μB": {"Ru": 1.01, "O": 0.16}}, "ground_state": {"method": "r²SCAN+U", "program": "dft", "energy_above_hull_meV_per_atom": 84, "band_gap_eV": 0.0, "magnetic_order": "ferromagnetic", "kind_of_order_is_decided_in_this_method": false}, "notes_on_the_results": {"notes": ["Both edges belong to the majority spin.", "HSE06 can hold up moments and open a false gap in a compound of a 4d or 5d metal that is really a metal, as many ruthenates and molybdates are.", "The structure was relaxed as a metal's, since r²SCAN+U leaves it no gap.", "The remaining notes are on the crystal's structure and ground state.", "The magnetic order is undecided, since the lowest states are too close to rank with confidence.", "The crystal comes out as a metal with its U, which suits insulators: a U favours moments, and an order of charges or orbitals that would open a gap can be missed.", "The ground state leaves out spin–orbit coupling, which is strong on Ru, and can change or remove the moments, and with them the order and any gap."]}, "run_times": {"this_property": ["HSE06 single point with band energies, 2 runs (9 atoms, 192 k-points, spin-polarised): 89 s (bands at 14 k-points) and 95 s (bands at 7 k-points) on 16 vCPUs (AMD EPYC)."]}}